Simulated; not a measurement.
{"formula": "FePtGaO6", "space_group": "P-31c", "property": "relaxed structure and formation energy", "method": {"name": "r²SCAN+U (U = 2.5 eV on Fe)", "program": "our DFT code", "known_error": "On oxides and halides with a U in our tests, it missed measured formation enthalpies by 0.03 eV per atom and volumes by 1% on average. Its competing phases and elements may have used one too. Put on one zero, their energies agreed within 0.13 meV per atom in nine of ten, but about one magnetic run in fifty ended in another state."}, "notes": ["A learned potential took the relaxation's first steps, and DFT finished it. No distortion of lower symmetry was looked for, except any that an order of spins or orbitals brings, so the crystal may be unstable against one.", "The values with spin–orbit coupling rest on a further run, with no atom moved and the spins started along c. All the others leave it out. In our tests on six compounds, our DFT code and VASP differed by 0.01 eV per atom on average in the coupling's effect on the formation energy.", "The hull is built from a list of measured and predicted phases of these elements, in the same method. Most of those were relaxed by a learned potential and then loosely by DFT, which in a few left the potential's cell as it was.", "The energies of the metals with a U, and of O₂, F₂ and Cl₂, each have a shift that is fitted to measured formation enthalpies.", "Our list of phases has no other structure of this formula, so none was compared.", "With spin–orbit coupling a gap in r²SCAN+U is usually too narrow, so it needn't be nearer the real one than the gap without.", "The magnetic orders were compared without spin–orbit coupling, which is strong on Pt, and can change which is lowest.", "r²SCAN+U can choose the wrong magnetic order, or give one to a crystal that really has none."], "caution": "Some of these results are doubtful; see the notes after them.", "values": {"formation_energy_eV_per_atom": -1.175, "energy_above_hull_meV_per_atom": 143, "band_gap_eV": 0.1, "gap_is_direct": false, "least_direct_gap_eV": 0.17, "density_g_per_cm3": 7.39, "volume_Å3_per_atom": 10.41, "magnetic_order": "antiferromagnetic", "kind_of_order_is_decided_in_this_method": false, "net_moment_μB_per_formula_unit": 0.0, "formation_energy_with_spin_orbit_eV_per_atom": -1.19, "band_gap_with_spin_orbit_eV": 0.0, "dimensions_of_bonding": 3, "is_polar": false, "nearest_neighbours_Å": {"Pt–O": 1.95, "Ga–O": 1.96, "Fe–O": 2.04}, "neighbours": {"Fe": "6 O at 2.04 Å [FeO₆ octahedron, angles 86 to 94°]", "Pt": "6 O at 1.95 Å [PtO₆ octahedron, angles 84 to 94°]", "Ga": "6 O at 1.96 Å [GaO₆ octahedron, angles 84 to 94°]", "O": "1 Pt at 1.95 Å, 1 Ga at 1.96 Å and 1 Fe at 2.04 Å"}, "shortest_distances_of_other_pairs_Å": {"Pt–Ga": 2.9, "Fe–Pt": 3.61, "Fe–Ga": 3.61}, "lowest_mixture_of_other_formulas": [{"formula": "PtO2", "space_group": "Pnnm", "share_of_atoms": 0.333, "formation_energy_eV_per_atom": -0.724, "structure_is_from": "the Materials Project"}, {"formula": "Fe2O3", "space_group": "R-3c", "share_of_atoms": 0.278, "formation_energy_eV_per_atom": -1.703, "structure_is_from": "the Materials Project"}, {"formula": "Ga2O3", "space_group": "C2/m", "share_of_atoms": 0.278, "formation_energy_eV_per_atom": -2.176, "structure_is_from": "the Materials Project"}, {"formula": "O2", "share_of_atoms": 0.111}], "energy_above_that_mixture_meV_per_atom": 143}, "structure": {"cell": {"a": 5.024, "c": 8.572}, "sites": [["Fe", "2b", 0, 0, 0], ["Pt", "2c", "1/3", "2/3", 0.25], ["Ga", "2d", "2/3", "1/3", 0.25], ["O", "12i", 0.0009, 0.3424, 0.1281]], "relaxed_in": "r²SCAN+U (U = 2.5 eV on Fe)", "before_relaxation": {"source": "a calculated one from the Alexandria database", "space_group": "P-31c", "cell": {"a": 5.099, "c": 8.612}, "sites": [["Fe", "2b", 0, 0, 0], ["Pt", "2c", "1/3", "2/3", 0.25], ["Ga", "2d", "2/3", "1/3", 0.25], ["O", "12i", 0.0008, 0.3426, 0.127]]}}, "notes_on_the_results": {"notes": ["The lowest orders lie so close that the rougher and the final runs rank them differently, so the kind of order isn't decided.", "Through its 6 O, Fe shares corners with 6 Pt and 6 Ga. Through its 6 O, Pt shares edges with 3 Ga, and corners with 6 Fe. Through its 6 O, Ga shares edges with 3 Pt, and corners with 6 Fe.", "The formation energy is relative to Fe's fitted energy, fcc Pt, α-Ga and O₂'s fitted energy.", "In its magnetic order, a distortion shifts atoms by up to 0.06 Å, which is averaged out in the structure that is given. Before that averaging, Fe has 6 O (3 at 2.01 and 3 at 2.07 Å).", "Occupations of the d shells' natural orbitals, out of 1 for each spin, with U = 2.5 eV on Fe: Fe, majority 1.00, 0.99 × 2, 0.98 × 2 and minority 0.24 × 2, 0.13, 0.07 × 2.", "The electrons with a U may settle in several states, and this is the lowest that a search found in this cell.", "The band gap is indirect, from a point near k = (0.33, 0.33, 0.17) to a point near k = (0.13, 0.13, 0.24). The least direct gap lies at a point near k = (0.19, 0.19, 0.13). Here k is in the reciprocal axes of the conventional cell.", "With spin–orbit coupling any gap is at most 0.02 eV.", "The crystal has moments on Pt, which has no U, and in our tests on such compounds so narrow a gap in r²SCAN+U was typically a seventh of HSE06's."]}, "run_times": {"relaxation_and_ground_state": ["The learned potential PET-OMat, first guess at the structure, which DFT may not use (18 atoms): 10 s on 4 vCPUs (Intel Xeon).", "Our DFT code, r²SCAN+U single point, 9 runs (18 atoms): from 12 s (75 k-points, spin-polarised) to 28 s (192 k-points, spin-polarised, light settings) on 4 vCPUs (AMD EPYC), summing to 2.8 min.", "Our DFT code, r²SCAN+U single point, 16 runs (spin-polarised): from 9 s (18 atoms, 196 k-points, light settings) to 47 s (36 atoms, 96 k-points, light settings) on 16 vCPUs, summing to 5.5 min.", "Our DFT code, r²SCAN+U search for the lowest filling of the orbitals, 3 runs (18 atoms, 18 k-points, spin-polarised, light settings): 13 to 18 s each on 4 vCPUs (AMD EPYC), summing to 45 s.", "Our DFT code, r²SCAN+U relaxation, 4 runs (18 atoms, 320 k-points, spin-polarised): from 29 s (6 steps) to 57 s (8 steps) on 16 vCPUs (AMD EPYC), summing to 3.0 min.", "Our DFT code, r²SCAN+U single point with band energies, 3 runs (18 atoms, spin-polarised): from 13 s (75 k-points, bands at 14 k-points) to 45 s (320 k-points, bands at 118 k-points) on 16 vCPUs (AMD EPYC), summing to 92 s.", "Our DFT code, r²SCAN+U+SOC single point with band energies (18 atoms, 75 k-points, bands at 14 k-points): 96 s on 16 vCPUs (AMD EPYC).", "Together these used 3.4 vCPU-hours."]}}